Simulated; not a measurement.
{"formula": "TaPtGa", "space_group": "F-43m", "property": "point defect", "of": {"defect": "Ta vacancy"}, "method": {"name": "r²SCAN supercell at one k-point, searched from several starting structures in PBEsol, corrected for its size, and set against HSE06's band edges", "program": "VASP 6.6.1, with our DFT code for the band edges and the permittivity, and pydefect 0.10.1 for the correction"}, "notes": ["This method has missed carriers that trap themselves on low-spin Co in its oxides, so it may miss one on Pt here, and a level near a band edge may in truth be deeper.", "The remaining notes are on the crystal's structure and ground state.", "In an intermetallic compound, boride, carbide or silicide of a transition metal, the gap in r²SCAN can be too wide as well as too narrow.", "With spin–orbit coupling a gap in r²SCAN is usually too narrow, so it needn't be nearer the real one than the gap without."], "values": {"host_band_gap_eV": 1.63, "stable_charges": null, "transition_levels": [{"charges": "0/-1", "above_valence_band_eV": null, "below_conduction_band_eV": null}, {"charges": "-1/-2", "above_valence_band_eV": null, "below_conduction_band_eV": null}, {"charges": "-2/-3", "above_valence_band_eV": null, "below_conduction_band_eV": null}], "formation_energy_with_fermi_level_at_valence_band_top_eV": {"0": null, "-1": null, "-2": 5.29, "-3": null}, "formation_energy_with_fermi_level_in_mid_gap_eV": null, "growth_for_these_energies": {"favours_the_defect": "most", "chemical_potentials_from_elements_at_0_K_eV": {"Ta": -0.66}, "in_equilibrium_with": ["solid PtGa from Alexandria"]}, "opposite_growth": {"chemical_potentials_from_elements_at_0_K_eV": {"Ta": -0.19}, "in_equilibrium_with": ["solid Ta₃Ga₂ from the Materials Project", "solid Ta₃Pt (structure by analogy)"], "adds_to_formation_energy_eV": 0.47}, "unpaired_electrons": {"0": 1, "-1": 2, "-2": 3, "-3": 2}}, "structure": {"cell": {"a": 6.018}, "sites": [["Ta", "4a", 0, 0, 0], ["Pt", "4c", 0.25, 0.25, 0.25], ["Ga", "4b", 0.5, 0.5, 0.5]], "relaxed_in": "r²SCAN", "starting_structure": "a calculated one from the Open Quantum Materials Database"}, "ground_state": {"method": "r²SCAN", "program": "our DFT code", "energy_above_hull_meV_per_atom": 0, "magnetic_order": "none"}, "notes_on_the_results": {"notes": ["Charges from +3 to −3 were calculated, in a supercell of 48 atoms whose images lie 10.4 Å apart. There, at one mean-value k-point, away from Γ, VASP relaxed 17 defect structures with PBEsol, and then, with r²SCAN, the best at each charge that the defect held. A relaxation stops, often at its first step in the second functional, once it is predicted to gain under 4 meV more in the first or 8 meV in the second, and that gain is counted. One that runs out of steps may have up to 50 meV left. The size correction (after Kumagai and Oba) uses a static permittivity of 24.", "Aligned by the mean electrostatic potential, HSE06's valence-band top lies 0.21 eV below r²SCAN's, and its conduction-band bottom 0.16 eV above r²SCAN's, whose gap is 1.26 eV with the supercell's settings. These values leave out spin–orbit coupling, which narrows the ground state's gap by 0.16 eV. Unless it is said below, a deep level stays put while those edges move, so its depth changes by that edge's shift.", "At a charge of +1, its 4 nearest Pt (at first 2.61 Å away) move about 0.05 Å inwards, and its 6 nearest Ga (at first 3.01 Å away) move about 0.05 Å outwards. At a charge of −1, with two unpaired electrons and 48% of the atoms' spin on three Pt and four Ta, its 4 nearest Pt (at first 2.61 Å away) move by under 0.05 Å on average, and its 6 nearest Ga (at first 3.01 Å away) move by under 0.05 Å on average. At a charge of −2, with three unpaired electrons, its 4 nearest Pt (at first 2.61 Å away) move about 0.05 Å outwards, and its 6 nearest Ga (at first 3.01 Å away) move about 0.05 Å inwards. At a charge of −3, with two unpaired electrons, its 4 nearest Pt (at first 2.61 Å away) move about 0.1 Å outwards, and its 6 nearest Ga (at first 3.01 Å away) move about 0.1 Å inwards.", "The following capture's numbers are only for information, and aren't settled, since the energy of one of its two charges isn't. At a charge of 0 the defect can capture a hole from the valence-band top, which frees 0.87 eV. The atoms then move, by 1.7 amu^½ Å in mass-weighted distance, and give 0.10 eV to phonons, so the emission peaks at 0.76 eV. Of that relaxation, 0.03 eV is the correction for the cell's size, mostly for the ions' polarisation beyond it. The motion and its forces are only those within the cell. They relax too little within the cell for the phonons' energy to be told from noise, but by a classical estimate the band is 0.17 eV wide at half its height at 300 K. As it came, that energy is 18 meV, for a Huang–Rhys factor of 5.8, which is only for information. The two states' parabolas cross 1.4 eV up, which is the classical barrier to capture without light. Any error in HSE06's gap passes into these energies. This capture is at the level (+1/0), 0.87 eV above the valence-band top and 0.76 eV below the conduction-band bottom. That isn't among the levels above, since the state at a charge of 0 misses being stable by 0.14 eV where it comes nearest. In that state, with one unpaired electron and 46% of the atoms' spin on three Pt and three Ta, its 4 nearest Pt (at first 2.61 Å away) move by under 0.05 Å on average, and its 6 nearest Ga (at first 3.01 Å away) move by under 0.05 Å on average.", "The charge 0 misses being stable by 0.14 eV. But its hole is taken to move with the valence-band top from r²SCAN to HSE06, which adds 0.21 eV, while those at +1 aren't, in much the same structure. So it may be stable, and its energy and levels aren't settled. A separate search, for the crystal's doping limits, found this defect lower, with a formation energy at the valence-band top of 7.52 eV at a charge of −4 and 8.78 eV at −5. So which charges are stable isn't settled, nor is any level or energy that this undercuts. Whether a charge more positive than 0 is stable isn't known, since that turns on an energy that this method can't give.", "These numbers aren't settled, and are only for information. The charges that came out stable are +1, −1, −2 and −3. With the Fermi level at the valence-band top, the formation energy came out at 2.93 eV at a charge of +1, 3.80 eV at 0, 4.39 eV at −1 and 6.35 eV at −3. Counted from the valence-band top, the runs put the level (+1/−1) at 0.73 eV, the level (−1/−2) at 0.90 eV and the level (−2/−3) at 1.07 eV. In mid-gap the formation energy came out at 3.57 eV.", "The energy at a charge of −1 and −3 and the levels beside it aren't settled, since they turn on whether one of its orbitals shifts with a band edge from r²SCAN to HSE06. Each charge's spin was chosen at a k-point that splits degenerate levels, and in PBEsol unless another came close there, so a higher one may be the true one."], "on_the_method": {"known_error": "This sort of defect wasn't checked systematically, but donors' levels deeper than 0.1 eV were 0.4 eV from measured ones on average, and anion vacancies' 0.6 eV; formation energies were 0.5 eV off for Schottky and Frenkel pairs, nearly all in halides, and a like calculation of neutral oxygen vacancies was 0.8 eV off."}}, "run_times": {"this_property": ["Our DFT code, r²SCAN single point (3 atoms, 6×6×6 k-mesh): 5 s on 4 vCPUs (Intel Xeon).", "Our DFT code, HSE06 single point with band energies (3 atoms, 7×7×7 k-mesh, bands at 3 k-points): 15 s on 16 vCPUs (AMD EPYC).", "Our DFT code, r²SCAN single point with band energies (3 atoms, 7×7×7 k-mesh, bands at 4 k-points): 6 s on 4 vCPUs (Intel Xeon).", "Our DFT code, r²SCAN DFPT Γ-point phonons, permittivity and Born charges with their ground state (3 atoms, 432 k-points, 1,024-point k-mesh for the density and further k-points of its own for the field's response): 24 s on 4 vCPUs (AMD EPYC).", "pydefect, finite-size charge corrections, 22 runs: 2 to 4 s each on 4 vCPUs, summing to 49 s.", "Its runs, timed or not, include those on the perfect crystal, and any on an element, but not those behind its hull of competing phases."]}}